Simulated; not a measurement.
{"property": "XPS core-level shifts at a defect", "host": "rock-salt MgO", "formula": "MgO", "space_group": "Fm-3m", "defect": "N on a site of O next to Sc on a site of Mg", "symbol": "N_O–Sc_Mg(0)", "charge": 0, "series": ["Core-level shifts of N in rock-salt MgO", "Core-level shifts of Sc in rock-salt MgO", "Core-level shifts of the host's atoms around a guest on a site of O next to Sc on a site of Mg in rock-salt MgO"], "method": "Every value is calculated by DFT, and not measured, in the plane-wave PAW program VASP 6.6.1. The cell has 160 sites, on a lattice from r²SCAN in our DFT code, with one mean-value k-point, a cutoff of 410 eV and the PAW files Mg_GW, N, O and Sc_sv. The start is the lowest state of this charge in an earlier search of many sites, shapes and spins, in r²SCAN and HSE06. Its relaxation is in the meta-GGA r²SCAN, as a closed shell. That state's bonds, charges and core levels are used to choose at most three atoms, within 5.5 Å of the defect. On that structure, r²SCAN, the screened hybrid HSE06 and the GGA PBEsol give each one's binding energy as the difference of two total energies (ΔSCF), without and with a whole core hole. Its electron leaves the cell, the valence electrons relax, and the atoms and the other core electrons are held. The hole has no spin, and there is no spin–orbit coupling. Such an energy holds a constant of the PAW file, so only its shift is given, from a reference in the same supercell. Our own code aligns each cell with the perfect one by its far atoms' core levels, and takes out the potential of a charged defect's images, as Kumagai and Oba's point charges (Phys. Rev. B 89, 195205) in the crystal's calculated static permittivity. Bader charges are from critic2, with the smooth valence density summed in the whole density's basins, so they can differ from all-electron ones. The warm-ups start from neutral atoms' density, which in a charged cell draws a harmless warning from VASP's mixer (BRMIX).", "definitions": "A positive shift is to a higher binding energy. It's that between two peaks of one sample, with one Fermi level, in the limit of few defects. A defect that moves the Fermi level also moves all the peaks together, which isn't counted. A charged defect's own potential is counted, with no screening by free carriers or by a nearby defect of the other sign. The initial-state part is from the Kohn–Sham core level in the ground state, and the screening part is the rest, which is negative where the electrons screen the hole better than at the reference. The final state is the one that an SCF with a closed shell reached, and there are no satellites, widths or intensities. Few atoms lie beside a dilute defect, so a shift doesn't show that its peak could be seen. A small v is a vacancy.", "lab_check": "This method missed its lab check, whose mark was a mean miss of 25%. On 36 shifts of a host's atom with one or two known bonds changed, r²SCAN's mean miss was 0.63 eV, or 56% of the measured shifts' mean size (59% in HSE06 and 52% in PBEsol). Of the 34 that were measured at 0.3 eV or more, it gave 33 the right sign and 1 almost no shift, but it gave the smaller shift of Si–H in silicon the wrong sign. All are lines of O, C, Si, Ge or As, so no metal's line was checked, and none was measured at a lone defect in a bulk crystal. They are of the same bond at a surface, at an interface or in a film, where its strain, screening and charge differ. Our shift was too large in 13 of the 14 where our defect was charged (mostly O–H), and too small in 15 of the 22 where it was neutral. On 6 shifts between two forms of a guest, mostly in heavily doped or implanted samples, r²SCAN's mean miss was 2.55 eV (89%), with every sign right. Most of that miss is from two shifts in SiO₂ between forms of opposite charge, which it made about 2.5 times too large.", "known_error": "In our tests in r²SCAN, a cell about twice as large moved 35 shifts at 16 charged defects by a mean 0.02 eV (1.5% of their mean size) and at most 0.08, and 12 shifts at 6 neutral ones by a mean 0.04 eV (6%) and at most 0.15, at a deep defect in silicon. A cutoff of 600 eV with harder PAW files for the light elements moved 20 shifts by a mean 0.01 eV (0.7%). Like atoms' core levels in the perfect cells differ by up to 0.04 eV, and mostly by under 0.01, so a shift of under 0.1 eV means little. Searching 61 defects again, with three times the random moves, found a lower state at 7 of their 183 stable charges (4%).", "notes": ["In our test on one pair of gas molecules, the frozen core of this PAW file for Mg made the Mg 2p shift 13% larger than all-electron ΔSCF's in PySCF."], "lines": [{"line": "N 1s", "atom": "N1", "which": "the defect's own N", "neighbours_in_r²SCAN": "1 Sc at 2.00 Å and 5 Mg at 2.10 Å", "Bader_charge_in_r²SCAN_e": -2.13, "against": "the line of N_O(-1) in the same crystal", "shift_eV": {"r²SCAN": 1.09, "HSE06": 1.06, "PBEsol": 1.05}, "agreement_between_methods": "The three methods agree on the sign. They span 0.04 eV, or 4% of their mean size.", "parts_in_r²SCAN_eV": {"initial_state": 1.28, "screening": -0.19}, "alignment_and_images_included_in_r²SCAN_eV": 0.4, "reference_sites_in_r²SCAN": [{"neighbours": "6 Mg at 2.05 Å", "Bader_charge_e": -2.31}]}, {"line": "Sc 2p", "atom": "Sc2", "which": "the defect's own Sc", "neighbours_in_r²SCAN": "1 N at 2.00 Å and 5 O at 2.14 to 2.22 Å", "Bader_charge_in_r²SCAN_e": 1.93, "against": "the line of Sc_Mg(+1) in the same crystal", "shift_eV": {"r²SCAN": -1.53, "HSE06": -1.59, "PBEsol": -1.44}, "agreement_between_methods": "The three methods agree on the sign. They span 0.15 eV, or 10% of their mean size.", "parts_in_r²SCAN_eV": {"initial_state": -1.36, "screening": -0.17}, "alignment_and_images_included_in_r²SCAN_eV": -0.37, "reference_sites_in_r²SCAN": [{"neighbours": "6 O at 2.10 Å", "Bader_charge_e": 2.01}]}, {"line": "Mg 2p", "atom": "Mg3", "which": "the Mg whose bonds the defect changes most, or one of several such, which is on or near a site of its own, 2.1 Å from the nearest part of the defect", "neighbours_in_r²SCAN": "1 N at 2.10 Å and 5 O at 2.12 to 2.13 Å", "Bader_charge_in_r²SCAN_e": 1.66, "against": "the line of Mg in the perfect crystal", "shift_eV": {"r²SCAN": -0.47, "HSE06": -0.48, "PBEsol": -0.44}, "agreement_between_methods": "The three methods agree on the sign. They span 0.04 eV, or 9% of their mean size.", "parts_in_r²SCAN_eV": {"initial_state": -0.36, "screening": -0.11}, "alignment_and_images_included_in_r²SCAN_eV": 0.03, "reference_sites_in_r²SCAN": [{"neighbours": "6 O at 2.10 Å", "Bader_charge_e": 1.67}]}], "structure_in_r²SCAN": {"shape": "One N lies on a 6-fold site of O, with 1 Sc at 2.00 Å and 5 Mg at 2.10 Å. One Sc lies on a 6-fold site of Mg, with 1 N at 2.00 Å and 5 O at 2.14 to 2.22 Å. Those two atoms are 2.00 Å apart.", "largest_force_eV_per_Å": 0.01, "nearest_and_most_shifted_atoms": {"columns": "atom, x, y and z (Å from the defect's middle), Bader charge (e), and initial-state shift (eV; Mg 2p, N 1s, O 1s and Sc 2p) from its own site in the perfect crystal, or for one of the defect's own atoms from its reference", "rows": ["N1 1.002 0.000 0.001 -2.13 +1.28", "Sc2 -1.002 0.000 -0.001 +1.93 -1.36", "Mg3 3.098 0.001 0.002 +1.66 -0.36", "Mg4 1.051 -2.101 0.001 +1.66 -0.28", "Mg5 1.050 0.000 2.103 +1.66 -0.28", "Mg6 1.051 2.102 0.000 +1.66 -0.27", "Mg7 1.051 0.000 -2.101 +1.66 -0.27", "O8 -1.118 -2.133 0.000 -1.61 +0.30", "O9 -1.118 2.134 0.000 -1.61 +0.30", "O10 -1.118 0.001 -2.135 -1.61 +0.30", "O11 -1.119 0.001 2.134 -1.61 +0.30", "O12 -3.226 0.000 0.000 -1.63 +0.17", "O13 1.010 -2.127 2.128 -1.67 -0.09", "O14 1.011 2.127 2.128 -1.67 -0.09", "O15 1.012 -2.127 -2.127 -1.67 -0.09", "O16 1.012 2.128 -2.127 -1.67 -0.09"]}, "references": {"N_O(-1)": "One N lies on a 6-fold site of O, with 6 Mg at 2.05 Å.", "Sc_Mg(+1)": "One Sc lies on a 6-fold site of Mg, with 6 O at 2.10 Å."}, "primitive_cell_Å": ["2.1019 -2.1019 0.0000", "-2.1019 0.0000 -2.1019", "2.1019 2.1019 0.0000"], "supercell_matrix": [[1, 4, 5], [-1, -2, 3], [3, -2, -1]], "nearest_image_Å": 12.6}, "run_times": ["r²SCAN relaxation in VASP, with core levels and a triplet's single point, 3 runs (160 atoms): 410 to 694 s each on 16 vCPUs (AMD EPYC, Intel Xeon).", "r²SCAN relaxation of the perfect cell in VASP, with core levels and Bader charges (160 atoms): 262 s on 16 vCPUs (AMD EPYC).", "r²SCAN single point in VASP, and its Bader charges in critic2, 4 runs (160 atoms): 165 to 300 s each on 16 vCPUs (AMD EPYC, Intel Xeon).", "r²SCAN single points without a core hole and with each, in VASP, from a semilocal warm-up, 5 runs (160 atoms): 244 to 1,320 s each on 16 vCPUs (AMD EPYC, Intel Xeon).", "HSE06 single point without a core hole, in VASP, from a semilocal warm-up, 4 runs (160 atoms): 462 to 693 s each on 16 vCPUs (AMD EPYC, Intel Xeon).", "HSE06 single point with a core hole, in VASP, from a semilocal warm-up, 7 runs (160 atoms): 517 to 730 s each on 16 vCPUs (AMD EPYC).", "PBEsol single points without a core hole and with each, in VASP, from a semilocal warm-up, 5 runs (160 atoms): 115 to 300 s each on 16 vCPUs (AMD EPYC, Intel Xeon).", "PBEsol single point without a core hole, in VASP, from a semilocal warm-up (160 atoms): 59 s on 16 vCPUs (AMD EPYC)."]}